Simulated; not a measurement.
{"formula": "LaOsGe3", "space_group": "I4mm", "property": "Mössbauer parameters", "of": {"nucleus": "189Os"}, "method": {"name": "r²SCAN", "program": "dft", "known_error": "These runs use's own PAW data, which differ from the ground state's."}, "notes": ["The parameters are for atoms at rest. Velocities are for the γ ray of 36.2 keV. The coupling is eQVzz, for the ground level's tabulated quadrupole moment Q of +860 mb (Stone, IAEA, INDC(NDS)-0833, 2021).", "The isomer shift is against a source of ¹⁸⁹Ir, from the density at the nucleus by a straight line that is fitted to the measured shifts of 5 sites. So few sites, none of them in an alloy, make the known error itself unsure, and three of them are complex ions, which we calculated in salts of our own choice. We haven't compared this nucleus's calculated couplings with measured ones.", "Spin–orbit coupling is left out, which can move the gradients at and beside Os. In our tests it moved some heavy elements' by next to nothing, and Bi's in Bi₂Se₃ by over half."], "values": {"sites": {"Os": {"isomer_shift_mm_per_s": -0.02, "quadrupole_coupling_mm_per_s": -2.73, "Vzz_1e21_V_per_m2": -3.83, "asymmetry": 0, "Vzz_axis": "along c (towards a neighbouring Ge)"}}}, "structure": {"cell": {"a": 4.452, "c": 10.18}, "sites": [["La", "2a", 0, 0, 0], ["Os", "2a", 0, 0, 0.3396], ["Ge", "2a", 0, 0, 0.5723], ["Ge", "4b", 0, 0.5, 0.2389]], "relaxed_in": "r²SCAN", "starting_structure": "a calculated one from the Materials Project"}, "ground_state": {"method": "r²SCAN", "program": "dft", "energy_above_hull_meV_per_atom": 0, "magnetic_order": "none"}, "notes_on_the_results": {"notes": ["By Löwdin's projections in the DFT code, Os's d orbitals hold 7.22 electrons, and dxy + dx²−y² − (dxz + dyz)/2 − dz² is −0.05, with z along the axis of Vzz. These counts move charge from anions to cations, so they compare only between sites with like neighbours, and to about 0.03 electron. A positive imbalance makes Vzz more positive, but uneven p orbitals, which aren't counted, often outweigh it."]}, "run_times": {"this_property": ["r²SCAN single point with electric field gradients (5 atoms, 3,888 k-points): 52 s on 4 vCPUs (Intel Xeon).", "r²SCAN single point with electric field gradients on a coarser k-mesh as a check (5 atoms, 2,025 k-points): 46 s on 4 vCPUs (Intel Xeon).", "r²SCAN single point (5 atoms, 864 k-points): 19 s on 4 vCPUs (AMD EPYC).", "Together these used 7.8 vCPU-minutes."]}}